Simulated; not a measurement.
{"formula": "Sn3SbF9", "space_group": "Pbcm", "property": "Mössbauer parameters", "of": {"nucleus": "119Sn"}, "method": {"name": "r²SCAN", "program": "dft", "known_error": "In our tests its isomer shifts missed 27 measured ones by 0.12 mm/s on average, and its splittings were typically a quarter off, and too large for tin(II)."}, "notes": ["The parameters are for atoms at rest. Velocities are for the γ ray of 23.87 keV. The splitting has the sign of eQVzz, for the excited level's tabulated quadrupole moment Q of −132 mb (Stone, IAEA, INDC(NDS)-0833, 2021). A site's number counts its element's sites in the structure's order.", "The isomer shift is against CaSnO₃ or SnO₂, from the density at the nucleus by a straight line that is fitted to the measured shifts of 27 sites. How well it ranks similar crystals hasn't been tested.", "Spin–orbit coupling is left out, which can move the gradients at and beside Sn and Sb. In our tests it moved some heavy elements' by next to nothing, and Bi's in Bi₂Se₃ by over half.", "The remaining notes are on the crystal's structure and ground state.", "The gap of a halide in r²SCAN is typically 25 to 35% too narrow, by our tests."], "structure": {"cell": {"a": 4.699, "b": 9.237, "c": 20.9}, "sites": [["Sn", "4c", 0.056, 0.25, 0], ["Sn", "8e", 0.4845, 0.5138, 0.1206], ["Sb", "4d", 0.0644, 0.7465, 0.25], ["F", "4d", 0.173, 0.4184, 0.25], ["F", "8e", 0.1979, 0.0432, 0.0519], ["F", "8e", 0.2154, 0.172, 0.1854], ["F", "8e", 0.2276, 0.6305, 0.6597], ["F", "8e", 0.3847, 0.1781, 0.5605]], "relaxed_in": "r²SCAN", "starting_structure": "a calculated one from the Materials Project"}, "values": {"sites": {"Sn1": {"isomer_shift_mm_per_s": 3.59, "quadrupole_splitting_mm_per_s": 1.75, "Vzz_1e21_V_per_m2": -21.1, "asymmetry": 0.08, "Vzz_axis": "along a"}, "Sn2": {"isomer_shift_mm_per_s": 3.51, "quadrupole_splitting_mm_per_s": 1.98, "Vzz_1e21_V_per_m2": -23.8, "asymmetry": 0.21, "Vzz_axis": "at 40° to its shortest bond (to F)"}}, "mean_isomer_shift_mm_per_s": 3.53}, "ground_state": {"method": "r²SCAN", "program": "dft", "energy_above_hull_meV_per_atom": 2, "magnetic_order": "none"}, "notes_on_the_results": {"notes": ["By Löwdin's projections, Sn1's valence shell holds 1.78 s and 1.09 p electrons, of which the p orbital along the axis of Vzz holds 0.51 electrons, and the two across it 0.29 each on average; Sn2's valence shell holds 1.78 s and 1.10 p electrons, of which the p orbital along the axis of Vzz holds 0.51 electrons, and the two across it 0.29 each on average. These counts move charge from anions to cations, so they compare only between sites with like neighbours, and to about 0.03 electron. In our tests such counts followed large changes of a gradient, but not always those of about 10%. In a few test crystals an s electron was worth about +3.6 mm/s of shift, and a p electron −0.4."]}, "run_times": {"this_property": ["r²SCAN single point with electric field gradients (52 atoms, 40 k-points): 30 s on 16 vCPUs (AMD EPYC).", "r²SCAN single point (52 atoms, 40 k-points): 53 s on 16 vCPUs (AMD EPYC).", "Together these used 22 vCPU-minutes."]}}